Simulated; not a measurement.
{"formula": "K2Li2IrO4", "space_group": "C2/m", "property": "band gap", "method": {"name": "HSE06, without phonons or spin–orbit coupling", "program": "The DFT code (and the DFT code for the ground state's spin–orbit coupling)", "known_error": "In our one test on a magnet of a 4d or 5d metal HSE06's gap was about 2 eV wider than the measured one, and in 44 magnetic insulators of 3d metals it missed by 0.7 eV on average."}, "notes": ["The least direct gap is taken within one spin.", "HSE06's band edges were sought on its k-mesh, at points where the ground state's bands lie at or near their edges, and where its own levels pointed to a narrower gap. So a place that symmetry doesn't fix is usually taken from those bands, and is only rough.", "HSE06 with spin–orbit coupling isn't set up here for magnets.", "Spin–orbit coupling, which is left out, may change this gap.", "An atomic sphere holds only a third to three quarters of a 4d or 5d ion's spin.", "Coordinates of k are in the reciprocal axes of the conventional cell.", "The remaining notes are on the crystal's structure and ground state.", "The ground state's two gaps alone don't show whether spin–orbit coupling has inverted the bands.", "The magnetic orders were compared without spin–orbit coupling, which is strong on Ir, and can change which is lowest.", "r²SCAN can choose the wrong magnetic order, or give one to a crystal that really has none."], "caution": "Some of these results are doubtful; see the notes after them.", "structure": {"cell": {"a": 11.671, "b": 3.277, "c": 5.947, "beta": 108.42}, "sites": [["K", "4i", 0.1358, 0, 0.5544], ["Li", "4i", 0.3211, 0, 0.003], ["Ir", "2a", 0, 0, 0], ["O", "4i", 0.1849, 0, 0.1433], ["O", "4i", 0.4855, 0, 0.2012]], "relaxed_in": "r²SCAN", "starting_structure": "a calculated one from the Alexandria database"}, "values": {"band_gap_eV": 1.53, "gap_type": "indirect", "valence_top_at": "near k = (0.72, 0.21, 0.26)", "conduction_bottom_at": "near k = (0.39, 0.21, 0.42)", "least_direct_gap_eV": 1.56, "least_direct_gap_at": "near k = (0.5, 0.21, 0.26)", "band_gap_with_spin_orbit_eV": null, "sizes_of_the_largest_moments_within_atomic_spheres_μB": {"Ir": 0.52}}, "ground_state": {"method": "r²SCAN", "program": "The DFT code, and the DFT code for spin–orbit coupling, in r²SCAN's locally collinear form", "energy_above_hull_meV_per_atom": 44, "band_gap_eV": 0.18, "band_gap_with_spin_orbit_eV": 0.33, "magnetic_order": "ferromagnetic", "kind_of_order_is_decided_in_this_method": false}, "notes_on_the_results": {"notes": ["At their nearest, the two edges' k-points lie 0.22 Å⁻¹ apart.", "Both edges belong to the minority spin.", "HSE06 can hold up moments and open a false gap in a compound of a 4d or 5d metal that is really a metal, as many ruthenates and molybdates are.", "The remaining notes are on the crystal's structure and ground state.", "The magnetic order is undecided, since an order that lay near or below parallel spins in rougher runs has no final run on this structure.", "A distortion to a lower symmetry strains the crystal by up to 0.9% and shifts atoms by up to 0.02 Å, which is averaged out in the structure that is given.", "Spin–orbit coupling takes the ground state's largest spin moment from 0.48 to 0.33 μB.", "The two runs' gaps are 0.33 eV with the coupling and 0.21 eV without it. The gap with the coupling is given as it stands, so its difference from the ground state's own gap includes the change of PAW data. The spins' common axis was held where it started, and another may be lower in energy.", "With spin–orbit coupling, Ir's spin density can point many ways within each atom, and r²SCAN has no unique form for that. The run with it takes the locally collinear form, which follows the spin's direction at each point. The gap and Ir's spin can depend strongly on that choice, and on the code. The projected form, which is the DFT code's default and takes only the spin along one axis, tends to give narrower gaps, and the multicollinear form wider ones. None is known to be the most accurate."]}, "run_times": {"this_property": ["HSE06 single point with band energies, 2 runs (9 atoms, 72 k-points, spin-polarised): 38 s (bands at 14 k-points) and 47 s (bands at 10 k-points) on 16 vCPUs (Intel Xeon)."]}}